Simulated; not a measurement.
{"formula": "Li5TaO5", "space_group": "C2/m", "property": "elastic stiffness", "method": {"name": "r²SCAN, from the stresses under strains of about 1% with the atoms relaxed, at 0 K", "program": "dft", "known_error": "In our tests of r²SCAN on semiconductors and insulators without moments, the bulk modulus was typically 6% from the measured one (167 crystals), and the shear modulus 4%, mostly too high (57)."}, "notes": ["The constants are the independent ones, in Voigt's notation, with x along a and y in the plane of a and b.", "The first three moduli are a polycrystal's, as Hill's means of Reuss's and Voigt's bounds, and they give the sound speeds and the Debye temperature. The hydrostatic bulk modulus is a single crystal's, in the limit of zero pressure. The minimum conductivity is Cahill's estimate of what vibrations alone would carry in the same solid fully disordered, at high temperature, and isn't the crystal's.", "An elastically stable crystal can still have unstable vibrations.", "The values leave out spin–orbit coupling.", "The remaining notes are on the crystal's structure and ground state.", "In a wide-gap oxide of Ti, V, Nb, Ta, Mo or W, the gap in r²SCAN is typically 0 to 15% below the measured edge of absorption, by our tests."], "caution": "The crystal's structure or ground state is in some doubt; see the notes after the results.", "values": {"bulk_modulus_GPa": 110, "shear_modulus_GPa": 75.2, "young_modulus_GPa": 184, "poisson_ratio": 0.22, "elastically_stable": true, "elastic_constants_GPa": {"C11": 177, "C12": 75.1, "C13": 32.0, "C22": 298, "C23": 51.5, "C33": 233, "C44": 60.8, "C55": 56.4, "C66": 92.8, "C15": 1.4, "C25": 16.6, "C35": -12.4, "C46": 10.1}, "density_g_per_cm3": 4.61, "hydrostatic_bulk_modulus_GPa": 107, "bulk_modulus_bounds_GPa": [107, 114], "shear_modulus_bounds_GPa": [71.7, 78.6], "universal_anisotropy_index": 0.55, "bulk_over_shear_modulus": 1.47, "young_moduli_along_x_y_z_GPa": [156, 254, 218], "linear_compressibilities_along_x_y_z_per_TPa": [4.35, 1.67, 3.33], "longitudinal_sound_speed_km_per_s": 6.76, "transverse_sound_speed_km_per_s": 4.04, "mean_sound_speed_km_per_s": 4.47, "debye_temperature_K": 624, "minimum_lattice_thermal_conductivity_W_per_m_K": 1.8}, "structure": {"cell": {"a": 9.709, "b": 3.993, "c": 5.794, "beta": 108.63}, "sites": [["Li", "2a", 0, 0, 0], ["Li", "4i", 0.2857, 0, 0.1534], ["Li", "4i", 0.308, 0, 0.6393], ["Ta", "2c", 0, 0, 0.5], ["O", "2d", 0, 0.5, 0.5], ["O", "4i", 0.1459, 0, 0.3265], ["O", "4i", 0.1568, 0, 0.8177]], "relaxed_in": "r²SCAN", "starting_structure": "a calculated one from the Materials Project"}, "ground_state": {"method": "r²SCAN", "program": "dft", "energy_above_hull_meV_per_atom": 4, "magnetic_order": "none"}, "notes_on_the_results": {"notes": ["The remaining notes are on the crystal's structure and ground state.", "Learned potentials relaxed some other structures of this formula and put them higher, and DFT didn't calculate them, so one may still be lower."]}, "run_times": {"this_property": ["r²SCAN relaxation in a fixed cell for the elastic constants, 9 runs (11 atoms, 200 k-points): from 8 s to 19 s (both of those: 5 steps) on 16 vCPUs, summing to 1.8 min."]}}